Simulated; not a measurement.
{"material": "AlN with Sr on 8.33% of the cation sites and Zr on 8.33% of the cation sites, stress-free", "series": ["AlN with 4 X on cation sites and 4 Zr on cation sites, in a cell of 48 formula units, stress-free: the element X changes", "AlN with 4 Sr on cation sites and 4 X on cation sites, in a cell of 48 formula units, stress-free: the element X changes", "AlN with n Sr on cation sites and n Zr on cation sites, in a cell of 48 formula units, stress-free: the number n changes"], "method": "Plane-wave PAW DFT in our DFT code, with static nuclei, in a neutral periodic cell of 48 formula units, Al40Sr4Zr4N48. Structures were searched with the learned potential PET-MAD, which also proposed the steps, and relaxed on r²SCAN+rVV10's forces at the k-point (¼, ¼, ¼). Values in r²SCAN, PBEsol and LDA are each relaxed again in that functional, on its own lattice, and HSE06's are single points on the r²SCAN+rVV10 structures. Energies, gaps and charges are taken on four k-points that include Γ, after a search for lower electronic states, which also tries spin in the main method, and in the others if the gap is narrow. A gap is between the last filled and the first empty level there, a defect's included. The smooth cutoff is centred at 570 eV, or 510 eV in HSE06. The cell's size and c/a are free, and it keeps its hexagonal shape. The cations are in one fixed quasi-random arrangement. Coordinations are Hoppe's effective ones, with their weighted bond lengths. The dopants' and vacancies' sites aren't searched again in the reversed state, so it can differ in energy. Uniform reversal is a climbing elastic band on which the columns of atoms along c are held in step. The atoms are otherwise free. A barrier is its top over the starting state. That top wasn't tested for a second unstable direction, so a lower way may lie beside it. The polarisation is half the charge that a reversal moves along c, by Berry phases. Those phases, and the images' and the reversed state's energies, are at (¼, ¼, ¼). The steepest slope is the field along c at which the band's own path would run downhill throughout. Nothing is relaxed in a field, so it only estimates the intrinsic coercive field. Real films switch by nuclei and moving walls, at lower fields. The free path holds no atoms, and its barrier depends on the cell's size. It was searched with PET-MAD, on which its way between the saddles rests. The other methods have only the saddle that is highest in the main one.", "known_errors": ["The checks against measurements give mean differences, for r²SCAN+rVV10 unless another method is named. Our marks were set beforehand. A value's is in brackets, and changes between compositions or stresses have to be within 50% of their size, with 80% going the right way.", "The polarisation, against the remanent one of AlScN, AlBN, AlYN, AlGdN, GaScN and ZnMgO films: 7% off on 15 values (mark 10%); the changes are 37% off; 6 of 6 go the right way. This met our marks.", "The steepest slope of a uniform reversal's energy against its polarisation, in stress-free cells, against alloy films' coercive fields: 4.0 times as large on 9 values (mark 50%). This missed our marks. In clamped AlScN it's 6 times. Films switch by nuclei and moving walls.", "That slope's relative changes, against those of coercive fields: the changes are 39% off; 12 of 14 go the right way. This met our marks.", "Barriers have no measured values. Other dopants weren't checked, nor the effects of vacancies.", "VASP's r²SCAN+rVV10 differs by 1% on 6 barriers (of 228 meV per formula unit on average).", "In undoped crystals, on 24 barriers (of 409 meV per formula unit on average), the differences from the RPA are 3% for r²SCAN+rVV10, 4% for r²SCAN, 8% for PBEsol, 4% for LDA and 2% for HSE06.", "The free path is searched twice, the second time harder, and the lower sound one is kept. ", "Our DFT code warns that the Berry phases' mesh is coarse, but 2×2×4 k-points changed 7 polarisations by 0.2% at most.", "Another quasi-random arrangement of the dopants changed 12 uniform barriers by 4% on average, and 19 meV per formula unit at most."], "starting_state": {"r²SCAN+rVV10": {"a_A": 3.219, "c_A": 5.093, "c_over_a": 1.582, "mean_u": 0.3851, "least_and_most_buckling_of_a_column_A": [0.21, 0.72], "volume_per_cation_site_A3": 22.85, "by_element": {"Al": {"coordination": 3.9, "bond_A": 1.906, "bader_charge_e": 2.49}, "Sr": {"coordination": 4.1, "bond_A": 2.375, "bader_charge_e": 1.42}, "Zr": {"coordination": 4.1, "bond_A": 2.076, "bader_charge_e": 2.3}, "N": {"coordination": 3.6, "bond_A": 1.92, "bader_charge_e": -2.38}}}, "gap_eV": {"r²SCAN+rVV10": 2.48, "HSE06": 3.3}}, "uniform_reversal": {"by the layered hexagonal structure": {"motion": "Each buckled layer flattens, and buckles the other way.", "barrier_meV_per_formula_unit": {"r²SCAN+rVV10": 262.8, "r²SCAN": 271.1, "PBEsol": 216.3, "LDA": 216.5, "HSE06": 256.0}, "polarisation_uC_per_cm2": {"r²SCAN+rVV10": 123.1, "r²SCAN": 122.9, "PBEsol": 122.1, "LDA": 123.9}, "steepest_slope_as_a_field_there_and_back_MV_per_cm": {"r²SCAN+rVV10": [33.8, 27.9], "r²SCAN": [34.6, 28.3], "PBEsol": [29.8, 24.0], "LDA": [30.4, 24.5]}, "reversed_state's_energy_meV_per_formula_unit": {"r²SCAN+rVV10": 25.2, "r²SCAN": 25.0, "PBEsol": 23.6, "LDA": 24.4}, "r²SCAN+rVV10": {"anions'_mean_travel_against_the_cations_A": 1.172, "effective_charge_of_an_anion_over_that_travel_e": -3.0, "images": {"charge_switched_uC_per_cm2": [0.0, 5.0, 12.0, 26.1, 48.2, 80.9, 124.2, 160.4, 192.3, 216.3, 232.9, 241.0, 246.2], "energy_meV_per_formula_unit": [0.0, 15.5, 51.4, 106.5, 175.6, 237.5, 262.7, 245.3, 194.6, 129.1, 73.1, 40.6, 25.2], "largest_force_left_eV_per_A": 0.05}}, "top": {"r²SCAN+rVV10": {"a_A": 3.407, "c_A": 4.353, "c_over_a": 1.278, "mean_u": 0.5006, "least_and_most_buckling_of_a_column_A": [-0.01, 0.01], "volume_per_cation_site_A3": 21.88, "by_element": {"Al": {"coordination": 4.2, "bond_A": 1.952, "bader_charge_e": 2.5}, "Sr": {"coordination": 4.9, "bond_A": 2.35, "bader_charge_e": 1.38}, "Zr": {"coordination": 4.8, "bond_A": 2.116, "bader_charge_e": 2.33}, "N": {"coordination": 4.0, "bond_A": 1.969, "bader_charge_e": -2.4}}}, "gap_eV": {"r²SCAN+rVV10": 2.25, "HSE06": 2.99}}}}, "lowest_free_path_found": {"search": "PET-MAD relaxed 10 paths, towards 1 reversed state. The one that was kept, by its r²SCAN+rVV10 top, began as the route by the layered hexagonal structure, taken by single columns. It has 20 high summits in PET-MAD, of which r²SCAN+rVV10 refined 1.", "barrier_meV_per_formula_unit": {"r²SCAN+rVV10": 74.2, "r²SCAN": 71.7, "PBEsol": 71.0, "LDA": 74.1, "HSE06": 71.3}, "r²SCAN+rVV10": {"barrier_eV_per_cell": 3.56, "barrier_over_the_lowest_uniform_one": 0.28, "columns_at_the_top": {"under a fifth of the way": 4, "on their way": 2, "over four fifths of the way": 18}}, "top": {"r²SCAN+rVV10": {"a_A": 3.236, "c_A": 5.11, "c_over_a": 1.579, "mean_u": 0.5662, "least_and_most_buckling_of_a_column_A": [-0.73, 0.68], "volume_per_cation_site_A3": 23.16, "by_element": {"Al": {"coordination": 3.9, "bond_A": 1.901, "bader_charge_e": 2.49}, "Sr": {"coordination": 4.1, "bond_A": 2.389, "bader_charge_e": 1.43}, "Zr": {"coordination": 4.1, "bond_A": 2.074, "bader_charge_e": 2.3}, "N": {"coordination": 3.6, "bond_A": 1.916, "bader_charge_e": -2.38}}}, "gap_eV": {"r²SCAN+rVV10": 2.33, "HSE06": 3.15}}}, "changes": {"from": "AlN, stress-free", "the barrier to uniform reversal by the layered hexagonal structure, in meV per formula unit": {"r²SCAN+rVV10": 36.6, "r²SCAN": 36.3, "PBEsol": 21.8, "LDA": 22.4, "HSE06": 32.4, "methods_agree_on_the_sign": "yes"}, "the barrier on the lowest free path found, in meV per formula unit": {"r²SCAN+rVV10": -20.8, "r²SCAN": -19.7, "PBEsol": -21.5, "LDA": -21.9, "HSE06": -20.7, "methods_agree_on_the_sign": "yes"}, "the polarisation that reverses by the layered hexagonal structure, in μC/cm²": {"r²SCAN+rVV10": -11.9, "r²SCAN": -11.8, "PBEsol": -11.7, "LDA": -12.1, "methods_agree_on_the_sign": "yes"}}, "r²SCAN+rVV10_structure_at_the_top_by_the_layered_hexagonal_structure": {"cell_A": [[10.221, 0.0, 0.0], [0.0, 11.802, 0.0], [0.0, 0.0, 8.705]], "fractional_positions": {"Al": "0.0033 0.0125 0.9733; 0.1606 0.2478 0.9730; 0.9983 0.1676 0.2244; 0.1623 0.4111 0.2085; 0.9994 0.0050 0.4688; 0.1594 0.2545 0.4696; 0.9979 0.1699 0.7176; 0.1579 0.4072 0.7329; 0.0032 0.5000 0.9609; 0.0809 0.7960 0.9656; 0.9969 0.6665 0.2165; 0.1622 0.9277 0.2145; 0.9987 0.5024 0.4814; 0.1478 0.7564 0.4704; 0.9878 0.6662 0.7239; 0.1553 0.9300 0.7258; 0.3320 0.9978 0.9712; 0.5056 0.2415 0.9846; 0.3294 0.1728 0.2073; 0.5028 0.4074 0.2174; 0.5041 0.2455 0.4569; 0.3295 0.1650 0.7372; 0.3402 0.4835 0.9678; 0.5085 0.7489 0.9512; 0.5012 0.9225 0.2233; 0.5029 0.7536 0.4926; 0.5085 0.9202 0.7199; 0.8321 0.2516 0.9577; 0.6720 0.1615 0.2274; 0.6760 0.9949 0.4726; 0.8331 0.2480 0.4823; 0.6694 0.1561 0.7144; 0.8414 0.4192 0.7221; 0.6704 0.5021 0.9601; 0.8333 0.7427 0.9603; 0.8475 0.9154 0.2426; 0.6741 0.5009 0.4835; 0.8372 0.7494 0.4799; 0.6744 0.6712 0.7173; 0.8490 0.9141 0.7005", "Sr": "0.3341 0.0122 0.4727; 0.5161 0.3954 0.7239; 0.3071 0.6812 0.7453; 0.6905 0.9872 0.9723", "Zr": "0.3215 0.6715 0.2015; 0.3265 0.4890 0.4758; 0.8387 0.4133 0.2198; 0.6634 0.6726 0.2254", "N": "0.9981 0.0094 0.2267; 0.1573 0.2499 0.2113; 0.9997 0.1700 0.4729; 0.1445 0.4117 0.4679; 0.9967 0.0120 0.7157; 0.1602 0.2468 0.7310; 0.9916 0.1709 0.9696; 0.1621 0.4142 0.9741; 0.0111 0.5066 0.2194; 0.1431 0.7630 0.1924; 0.9979 0.6627 0.4709; 0.1413 0.9086 0.4622; 0.0031 0.5005 0.7229; 0.1109 0.7790 0.7445; 0.9832 0.6560 0.9697; 0.1611 0.9382 0.9796; 0.3349 0.0054 0.2011; 0.5042 0.2404 0.2218; 0.3285 0.2105 0.4662; 0.5199 0.4132 0.4488; 0.3258 0.9986 0.7460; 0.5012 0.2038 0.7198; 0.3309 0.1741 0.9780; 0.5067 0.4084 0.9949; 0.3278 0.4837 0.2208; 0.4950 0.7629 0.2282; 0.3187 0.6741 0.4618; 0.5240 0.9071 0.4753; 0.3130 0.4813 0.7225; 0.5230 0.7579 0.7176; 0.3834 0.6366 0.9876; 0.4826 0.9033 0.9686; 0.6769 0.9955 0.2431; 0.8357 0.2420 0.2277; 0.6721 0.1664 0.4661; 0.8362 0.4186 0.4775; 0.6848 0.9957 0.6988; 0.8319 0.2538 0.7145; 0.6735 0.1843 0.9761; 0.8397 0.4158 0.9652; 0.6630 0.4975 0.2146; 0.8414 0.7528 0.2316; 0.6676 0.6627 0.4750; 0.8446 0.9127 0.4703; 0.6978 0.5154 0.7283; 0.8312 0.7510 0.7091; 0.6724 0.6706 0.9670; 0.8956 0.8861 0.9729"}}, "run_times": ["one route's r²SCAN+rVV10 relaxations and elastic bands in our DFT code, with starts and steps from PET-MAD (96 atoms): 766 s on 8 vCPUs (AMD EPYC 9755).", "a search for paths with PET-MAD, and its r²SCAN+rVV10 saddles in our DFT code, 2 runs (96 atoms): 2,184 to 5,099 s each on 16 vCPUs (Intel Xeon 6975P-C).", "r²SCAN+rVV10 single points in our DFT code, with a search for lower electronic states and Bader charges (96 atoms): 670 s on 8 vCPUs (AMD EPYC 9755).", "the phases, bands and saddle relaxed again in r²SCAN, in our DFT code, with steps from PET-MAD (96 atoms): 461 s on 8 vCPUs (AMD EPYC 9755).", "r²SCAN single points in our DFT code, with a search for lower electronic states (96 atoms): 375 s on 8 vCPUs (AMD EPYC 9755).", "the phases, bands and saddle relaxed again in PBEsol, in our DFT code, with steps from PET-MAD (96 atoms): 410 s on 8 vCPUs (AMD EPYC 9755).", "PBEsol single points in our DFT code, with a search for lower electronic states (96 atoms): 62 s on 8 vCPUs (AMD EPYC 9755).", "the phases, bands and saddle relaxed again in LDA, in our DFT code, with steps from PET-MAD (96 atoms): 327 s on 8 vCPUs (AMD EPYC 9755).", "LDA single points in our DFT code, with a search for lower electronic states (96 atoms): 80 s on 8 vCPUs (AMD EPYC 9755).", "HSE06 single points in our DFT code, with a search for lower electronic states (96 atoms): 34 s on one H100.", "r²SCAN+rVV10 single points in our DFT code, with a search for lower electronic states and Berry phases (96 atoms): 428 s on 8 vCPUs (AMD EPYC 9755).", "r²SCAN single points in our DFT code, with a search for lower electronic states and Berry phases (96 atoms): 505 s on 8 vCPUs (AMD EPYC 9755).", "PBEsol single points in our DFT code, with a search for lower electronic states and Berry phases (96 atoms): 91 s on 8 vCPUs (AMD EPYC 9755).", "LDA single points in our DFT code, with a search for lower electronic states and Berry phases (96 atoms): 97 s on 8 vCPUs (AMD EPYC 9755)."]}